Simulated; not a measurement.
{"material": "amorphous Hf₀.₅Sc₀.₅O₁.₅N₀.₁₇ on 4H-SiC", "family": "amorphous insulators on GaN and silicon carbide", "design": {"channel": "4H-SiC", "host": "Sc", "guest": "Hf", "share": 0.5, "nitrogen": 0.1}, "what": "one cell of amorphous Hf₀.₅Sc₀.₅O₁.₅N₀.₁₇", "formula": "Hf19Sc19N7O56", "method": "Quenched from the melt with the learned potential PET-MAD, which also gave the vibrations, and relaxed with its cell in r²SCAN (our DFT code). The gap with vibrations is from one snapshot, so its difference from the gap at rest is noisy. A gap is at Γ. It passes over one filled level for every 20 anions, and up to as many empty ones that are spread over fewer than ten atoms. The optical permittivity is from r²SCAN in VASP.", "check_against_measurements": {"summary": "Barriers for holes were compared with 18 photoemission values from three groups, mostly of simple oxides on GaN. A change of insulator within one group's values was 0.63 eV off, against 1.03 eV for predicting no change, but among the metal oxides alone it was hardly better than predicting no change. Barriers for electrons failed the same check (1.6 eV off, no better than no change), and oxynitrides, the interface's own dipole and the other properties are unchecked.", "properties": {"barrier for holes": {"bar": "missed, with an error in a change of 0.63 eV, where 0.5 was allowed and predicting no change gives 1.03", "least_change_taken_as_resolved": "0.65 eV"}}, "failed": {"barrier for electrons": "an error in a change of 1.63 eV, against a bar of 0.50 and 1.60 for predicting no change"}}, "known_limit": "Against 12 measured cases on GaN and SiC, ten of this method's conduction edges were within about 0.8 eV, as often high as low. MgO's was about 3 eV too low, and that of an oxide of Al and Ti 1.5 eV too high. So a change in the barrier for electrons between insulators was no better than predicting none.", "caveats": ["By our own rule, a cell is partly crystallised if its cations' strongest Bragg peak is over half a perfect crystal's. Glassy ones have 0.15 to 0.4 of it, and some lie between.", "The hybrid's gaps of these glasses can miss those of real films by about 2 eV either way. Silica's is 9.9 eV against a measured 8.9 (Afanas'ev and Stesmans, 2000), and MgO's barriers on GaN are 2.3 eV for holes and 0.1 for electrons, against a measured 1.2 and 2.8 (Supardan and colleagues, 2019)."], "quench_ps": 14.1, "partly_crystallised": false, "density_g_cm3": 6.626, "optical_permittivity_zz": 4.468, "gap_ev": {"r2scan": 3.689, "hse06": 4.689, "dielectric_dependent_pbe0": 5.217, "dielectric_dependent_pbe0_with_vibrations": 5.051}, "cations": {"Hf": {"anions_around": 5.947, "median_bond_angstrom": 2.102}, "Sc": {"anions_around": 6.0, "median_bond_angstrom": 2.137}}, "largest_force_left_ev_angstrom": 0.02, "structure_from_learned_potential": {"lattice_angstrom": [[10.968, 0.0, 0.0], [0.0, 10.968, 0.0], [0.0, 0.0, 10.968]], "sites_fractional": [["O", 0.106, 0.6225, 0.1236], ["Hf", 0.9402, 0.4506, 0.6011], ["Hf", 0.0988, 0.2004, 0.0948], ["Hf", 0.6914, 0.3824, 0.48], ["O", 0.8624, 0.0634, 0.5373], ["O", 0.9314, 0.2535, 0.1932], ["O", 0.2673, 0.1146, 0.1647], ["Hf", 0.9516, 0.1419, 0.3832], ["Hf", 0.8929, 0.9897, 0.1212], ["Sc", 0.367, 0.2585, 0.227], ["O", 0.5501, 0.3012, 0.8189], ["O", 0.7969, 0.3185, 0.6337], ["Hf", 0.1681, 0.2536, 0.7968], ["Sc", 0.4207, 0.4457, 0.9427], ["O", 0.4442, 0.7063, 0.8794], ["O", 0.4014, 0.4977, 0.7637], ["O", 0.453, 0.3525, 0.1023], ["O", 0.947, 0.5229, 0.9739], ["Sc", 0.5052, 0.7758, 0.2567], ["N", 0.0332, 0.3031, 0.4472], ["Sc", 0.2067, 0.9628, 0.2781], ["Hf", 0.3209, 0.8219, 0.5167], ["O", 0.1867, 0.7952, 0.3917], ["O", 0.7677, 0.234, 0.3879], ["N", 0.6062, 0.5065, 0.9602], ["Sc", 0.4824, 0.6471, 0.703], ["O", 0.6703, 0.769, 0.3702], ["Sc", 0.4514, 0.342, 0.6669], ["O", 0.3081, 0.4781, 0.5517], ["Hf", 0.9311, 0.6627, 0.0935], ["N", 0.2774, 0.2457, 0.6452], ["O", 0.9842, 0.8293, 0.7771], ["Sc", 0.6874, 0.4475, 0.7923], ["O", 0.7878, 0.3099, 0.8869], ["O", 0.1643, 0.6342, 0.8631], ["O", 0.7255, 0.058, 0.0716], ["O", 0.4015, 0.9174, 0.3568], ["Hf", 0.1645, 0.7961, 0.7812], ["O", 0.6277, 0.0061, 0.5033], ["O", 0.4841, 0.8056, 0.0815], ["N", 0.5702, 0.4782, 0.5938], ["Sc", 0.2098, 0.078, 0.5837], ["Sc", 0.9083, 0.1701, 0.8384], ["O", 0.2477, 0.3936, 0.8799], ["O", 0.6906, 0.2884, 0.0997], ["O", 0.0514, 0.6093, 0.5898], ["Hf", 0.0413, 0.6869, 0.4239], ["O", 0.6414, 0.6507, 0.1618], ["O", 0.4857, 0.088, 0.9703], ["Hf", 0.4548, 0.5338, 0.4379], ["O", 0.815, 0.0091, 0.2992], ["N", 0.1581, 0.3642, 0.1585], ["Sc", 0.984, 0.4114, 0.2987], ["O", 0.6483, 0.6705, 0.7754], ["O", 0.9433, 0.8354, 0.4735], ["O", 0.2671, 0.8869, 0.8938], ["O", 0.7367, 0.1002, 0.7955], ["O", 0.9148, 0.6915, 0.2817], ["O", 0.0903, 0.042, 0.4535], ["Hf", 0.6066, 0.691, 0.9729], ["O", 0.964, 0.8381, 0.0787], ["O", 0.8462, 0.5449, 0.7291], ["O", 0.9616, 0.0879, 0.9884], ["O", 0.555, 0.2275, 0.5467], ["O", 0.7867, 0.8479, 0.6391], ["Hf", 0.767, 0.896, 0.4572], ["Sc", 0.221, 0.5283, 0.715], ["Sc", 0.2452, 0.5297, 0.2235], ["Sc", 0.3207, 0.7358, 0.0135], ["O", 0.4639, 0.7061, 0.5187], ["Hf", 0.2195, 0.3343, 0.4755], ["Sc", 0.6957, 0.1596, 0.2337], ["O", 0.0852, 0.3947, 0.6999], ["Hf", 0.7491, 0.6054, 0.3158], ["O", 0.3206, 0.5579, 0.0522], ["Hf", 0.4698, 0.0816, 0.4458], ["O", 0.2895, 0.7088, 0.6687], ["O", 0.1171, 0.5273, 0.3604], ["Hf", 0.6397, 0.1783, 0.9407], ["O", 0.1623, 0.8979, 0.625], ["O", 0.5191, 0.1525, 0.2814], ["Hf", 0.8253, 0.7229, 0.7694], ["N", 0.8451, 0.5002, 0.4445], ["O", 0.3723, 0.9879, 0.5788], ["O", 0.0279, 0.2988, 0.9402], ["O", 0.2133, 0.1399, 0.941], ["O", 0.7913, 0.7302, 0.9524], ["O", 0.3011, 0.1729, 0.4122], ["Sc", 0.1282, 0.4852, 0.9899], ["O", 0.0445, 0.0553, 0.222], ["O", 0.8333, 0.4963, 0.1797], ["O", 0.342, 0.4024, 0.3417], ["Sc", 0.7125, 0.1397, 0.6147], ["Sc", 0.9772, 0.9419, 0.6224], ["Hf", 0.3271, 0.0178, 0.0115], ["N", 0.6068, 0.4736, 0.3382], ["O", 0.2608, 0.8815, 0.1303], ["Sc", 0.8663, 0.3697, 0.0403], ["O", 0.0506, 0.1162, 0.7224], ["O", 0.392, 0.6409, 0.2937], ["Sc", 0.6062, 0.4489, 0.1404]]}, "structure_after_r2scan": {"lattice_angstrom": [[10.931, 0.03, -0.079], [0.03, 10.928, 0.063], [-0.079, 0.063, 10.993]], "sites_fractional": [["O", 0.1018, 0.6139, 0.126], ["Hf", 0.9358, 0.4555, 0.6093], ["Hf", 0.11, 0.1937, 0.0964], ["Hf", 0.6886, 0.3829, 0.4765], ["O", 0.859, 0.069, 0.5352], ["O", 0.9443, 0.2605, 0.1948], ["O", 0.2769, 0.1038, 0.1661], ["Hf", 0.9527, 0.1444, 0.3836], ["Hf", 0.8986, 0.9848, 0.1257], ["Sc", 0.3634, 0.2679, 0.2146], ["O", 0.5647, 0.2873, 0.806], ["O", 0.7937, 0.3205, 0.6359], ["Hf", 0.1735, 0.2534, 0.8018], ["Sc", 0.4207, 0.4707, 0.9403], ["O", 0.4348, 0.6682, 0.8958], ["O", 0.4027, 0.4903, 0.7563], ["O", 0.4592, 0.362, 0.0962], ["O", 0.9471, 0.5138, 0.9768], ["Sc", 0.497, 0.7841, 0.2478], ["N", 0.0304, 0.3032, 0.4543], ["Sc", 0.2104, 0.9563, 0.2783], ["Hf", 0.3193, 0.8252, 0.5227], ["O", 0.1856, 0.7904, 0.3972], ["O", 0.7735, 0.2453, 0.3749], ["N", 0.6192, 0.5098, 0.9503], ["Sc", 0.485, 0.644, 0.7021], ["O", 0.6647, 0.7768, 0.3625], ["Sc", 0.4545, 0.339, 0.6643], ["O", 0.3024, 0.488, 0.546], ["Hf", 0.9277, 0.6562, 0.0917], ["N", 0.2746, 0.2552, 0.6446], ["O", 0.981, 0.8282, 0.7735], ["Sc", 0.6964, 0.4274, 0.7933], ["O", 0.7969, 0.2989, 0.889], ["O", 0.1662, 0.633, 0.8667], ["O", 0.7299, 0.0517, 0.0725], ["O", 0.397, 0.9201, 0.357], ["Hf", 0.162, 0.795, 0.7816], ["O", 0.6246, 0.0096, 0.5025], ["O", 0.4761, 0.8231, 0.0688], ["N", 0.5704, 0.4817, 0.5928], ["Sc", 0.2087, 0.0846, 0.5841], ["Sc", 0.9171, 0.161, 0.8418], ["O", 0.2536, 0.3948, 0.881], ["O", 0.6932, 0.2832, 0.0955], ["O", 0.0517, 0.6091, 0.5925], ["Hf", 0.0381, 0.6847, 0.4243], ["O", 0.6327, 0.6576, 0.1574], ["O", 0.4903, 0.0844, 0.969], ["Hf", 0.4532, 0.5397, 0.4367], ["O", 0.8149, 0.0118, 0.2998], ["N", 0.1856, 0.3511, 0.1557], ["Sc", 0.9636, 0.4147, 0.314], ["O", 0.631, 0.7284, 0.7803], ["O", 0.9404, 0.8337, 0.4672], ["O", 0.2664, 0.881, 0.8965], ["O", 0.7453, 0.0902, 0.7977], ["O", 0.9129, 0.685, 0.2792], ["O", 0.0843, 0.0391, 0.4607], ["Hf", 0.6056, 0.6976, 0.9706], ["O", 0.9661, 0.8326, 0.0829], ["O", 0.8297, 0.5554, 0.7249], ["O", 0.9685, 0.0819, 0.9939], ["O", 0.5575, 0.2311, 0.539], ["O", 0.7888, 0.8561, 0.6321], ["Hf", 0.7629, 0.9011, 0.4535], ["Sc", 0.2208, 0.5256, 0.7146], ["Sc", 0.2433, 0.5275, 0.2277], ["Sc", 0.3077, 0.7292, 0.0155], ["O", 0.4623, 0.7089, 0.5217], ["Hf", 0.2178, 0.3416, 0.4694], ["Sc", 0.6932, 0.1565, 0.2322], ["O", 0.0768, 0.3976, 0.7143], ["Hf", 0.742, 0.6121, 0.3132], ["O", 0.3107, 0.5544, 0.0596], ["Hf", 0.4655, 0.0862, 0.4419], ["O", 0.2932, 0.7098, 0.6752], ["O", 0.112, 0.5197, 0.3613], ["Hf", 0.6458, 0.1685, 0.9396], ["O", 0.1645, 0.899, 0.6276], ["O", 0.5183, 0.1531, 0.2785], ["Hf", 0.815, 0.7329, 0.7688], ["N", 0.843, 0.5046, 0.4456], ["O", 0.3718, 0.9929, 0.5782], ["O", 0.0367, 0.294, 0.9453], ["O", 0.2236, 0.1337, 0.9416], ["O", 0.7945, 0.7264, 0.9531], ["O", 0.2958, 0.1764, 0.4142], ["Sc", 0.1308, 0.4783, 0.9916], ["O", 0.0477, 0.0531, 0.2266], ["O", 0.8216, 0.4955, 0.1777], ["O", 0.3489, 0.4042, 0.3423], ["Sc", 0.7098, 0.1368, 0.6207], ["Sc", 0.9776, 0.9424, 0.6154], ["Hf", 0.3372, 0.0064, 0.0163], ["N", 0.6052, 0.479, 0.336], ["O", 0.2574, 0.87, 0.1353], ["Sc", 0.8693, 0.3623, 0.0446], ["O", 0.0555, 0.1165, 0.724], ["O", 0.3894, 0.6472, 0.2905], ["Sc", 0.6138, 0.449, 0.1347]]}, "run_times": ["r²SCAN and HSE06 on the channel's crystal in our DFT code (8 atoms): 8 s on 16 vCPUs (Intel Xeon).", "melt, quench and vibrations of the glass with PET-MAD, 6 runs (101 atoms): 1,598 to 2,360 s each on 4 vCPUs (AMD EPYC).", "r²SCAN relaxation of the glass in our DFT code, 6 runs (101 atoms): 128 to 354 s each on 16 vCPUs (AMD EPYC, Intel Xeon).", "levels of the glass in our DFT code, once with HSE06 and twice with dielectric-dependent PBE0, 6 runs (101 atoms): 364 to 923 s each on 16 vCPUs (AMD EPYC, Intel Xeon).", "melt and quench of the insulator on the channel with PET-MAD, 10 runs (275 atoms): 713 to 1,452 s each on 16 vCPUs (AMD EPYC, Intel Xeon).", "r²SCAN relaxation of the stack in our DFT code, 10 runs (371 atoms): 245 to 715 s each on 16 vCPUs (Intel Xeon)."]}